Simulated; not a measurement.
{"series": "Capture at the levels of In_Si–O_i in silicon", "what_changes": "the charge", "about": "These values are gathered from the members' own records, and the series may have further members that aren't given here. A pair of members is compared in the methods that have both. The methods disagree on it if two put it in opposite orders, each by more than any stated margin, and it's otherwise too close to tell if one is within that margin. Signs are counted likewise. A percentage is null where the mean size is within the margin. Agreement between methods doesn't show that they're right.", "quantities": [{"quantity": "the level above the valence band, in eV", "methods_and_checks": ["DFT, in supercells of 120 to 224 sites, with the screened hybrid HSE06, r²SCAN with 1/ε∞ of exact exchange (DD-r²SCAN), the middle-range hybrid HISS and plain r²SCAN. Each has its own band edges and its own curves, along the line between the two charges' minima. A small v is a vacancy. HSE06's levels passed their lab check, missing 55 measured ones, mostly in Si, Ge and GaN, by 0.13 eV on average (10% of the gap), while HISS's and r²SCAN's failed it. HSE06's differences within a host missed by 0.14 eV, nearly their own mean size, its only three in oxides were about 0.4 eV too shallow, and no gate oxide or silicon nitride was checked."], "members": [{"member": "(+1/0)", "note": "Its own record has further notes. It's outside the gap in r²SCAN.", "HSE06": 0.11, "DD-r²SCAN": 0.06, "HISS": 0.19, "r²SCAN": -0.08}, {"member": "(0/-1)", "note": "Its own record has further notes.", "HSE06": 0.35, "DD-r²SCAN": 0.35, "HISS": 0.49, "r²SCAN": 0.17}], "agreement": {"margin": 0.03, "all methods": {"on_each_member's_sign": {"agree": 1, "disagree": 1}, "on_each_pair's_order": {"agree": 1, "disagree": 0}}, "DD-r²SCAN against HSE06": {"on_each_member's_sign": {"agree": 2, "disagree": 0}, "on_each_pair's_order": {"agree": 1, "disagree": 0}, "mean_difference": -0.025, "mean_absolute_difference_as_percent_of_the_mean_size": 10.9, "mean_absolute_difference_in_changes_between_members_as_percent_of_their_mean_size": 20.8}, "HISS against HSE06": {"on_each_member's_sign": {"agree": 2, "disagree": 0}, "on_each_pair's_order": {"agree": 1, "disagree": 0}, "mean_difference": 0.11, "mean_absolute_difference_as_percent_of_the_mean_size": 47.8, "mean_absolute_difference_in_changes_between_members_as_percent_of_their_mean_size": 25.0}, "r²SCAN against HSE06": {"on_each_member's_sign": {"agree": 1, "disagree": 1}, "on_each_pair's_order": {"agree": 1, "disagree": 0}, "mean_difference": -0.185, "mean_absolute_difference_as_percent_of_the_mean_size": 80.4, "mean_absolute_difference_in_changes_between_members_as_percent_of_their_mean_size": 4.2}}}, {"quantity": "the mean of the two charges' relaxation energies, in eV", "methods_and_checks": ["DFT, in supercells of 120 to 224 sites, with the screened hybrid HSE06, r²SCAN with 1/ε∞ of exact exchange (DD-r²SCAN), the middle-range hybrid HISS and plain r²SCAN. Each has its own band edges and its own curves, along the line between the two charges' minima. A small v is a vacancy. These missed their lab check: 20 in HSE06, mostly in GaN, were too large by 0.17 eV on average (53% of their mean), as an offset and not a factor, though changes within a host were good to 28%."], "members": [{"member": "(+1/0)", "note": "Its own record has further notes.", "HSE06": 0.29, "DD-r²SCAN": 0.24, "HISS": 0.35, "r²SCAN": 0.16}, {"member": "(0/-1)", "note": "Its own record has further notes. HSE06's, DD-r²SCAN's and r²SCAN's rest on an extended curve.", "HSE06": 0.32, "DD-r²SCAN": 0.3, "HISS": 0.38, "r²SCAN": 0.24}], "agreement": {"margin": 0.03, "all methods": {"on_each_member's_sign": {"agree": 2, "disagree": 0}, "on_each_pair's_order": {"agree": 0, "disagree": 0, "too_close_to_tell": 1}}, "DD-r²SCAN against HSE06": {"on_each_member's_sign": {"agree": 2, "disagree": 0}, "on_each_pair's_order": {"agree": 0, "disagree": 0, "too_close_to_tell": 1}, "mean_difference": -0.035, "mean_absolute_difference_as_percent_of_the_mean_size": 11.5, "mean_absolute_difference_in_changes_between_members_as_percent_of_their_mean_size": 100.0}, "HISS against HSE06": {"on_each_member's_sign": {"agree": 2, "disagree": 0}, "on_each_pair's_order": {"agree": 0, "disagree": 0, "too_close_to_tell": 1}, "mean_difference": 0.06, "mean_absolute_difference_as_percent_of_the_mean_size": 19.7, "mean_absolute_difference_in_changes_between_members_as_percent_of_their_mean_size": 0.0}, "r²SCAN against HSE06": {"on_each_member's_sign": {"agree": 2, "disagree": 0}, "on_each_pair's_order": {"agree": 0, "disagree": 0, "too_close_to_tell": 1}, "mean_difference": -0.105, "mean_absolute_difference_as_percent_of_the_mean_size": 34.4, "mean_absolute_difference_in_changes_between_members_as_percent_of_their_mean_size": 166.7}}}, {"quantity": "the classical barrier to capturing a hole, in eV, where the level is in the gap and the curves give one under 2.5", "methods_and_checks": ["DFT, in supercells of 120 to 224 sites, with the screened hybrid HSE06, r²SCAN with 1/ε∞ of exact exchange (DD-r²SCAN), the middle-range hybrid HISS and plain r²SCAN. Each has its own band edges and its own curves, along the line between the two charges' minima. A small v is a vacancy. These missed their lab check: half of 16 in HSE06 were 0.12 to 2.3 eV where the measured activation energy is under 0.09, so a high one doesn't show that the real capture is slow."], "members": [{"member": "(+1/0)", "note": "Its own record has further notes.", "HSE06": 0.03, "DD-r²SCAN": 0.03, "HISS": 0.02}, {"member": "(0/-1)", "note": "Its own record has further notes. HSE06's, DD-r²SCAN's, HISS's and r²SCAN's rest on an extended curve.", "HSE06": 0.02, "DD-r²SCAN": 0.05, "HISS": 0.07, "r²SCAN": 0.0}], "agreement": {"margin": 0.03, "all methods": {"on_each_member's_sign": {"agree": 0, "disagree": 0, "too_close_to_tell": 2}, "on_each_pair's_order": {"agree": 0, "disagree": 0, "too_close_to_tell": 1}}, "DD-r²SCAN against HSE06": {"on_each_member's_sign": {"agree": 0, "disagree": 0, "too_close_to_tell": 2}, "on_each_pair's_order": {"agree": 0, "disagree": 0, "too_close_to_tell": 1}, "mean_difference": 0.015, "mean_absolute_difference_as_percent_of_the_mean_size": null, "mean_absolute_difference_in_changes_between_members_as_percent_of_their_mean_size": null}, "HISS against HSE06": {"on_each_member's_sign": {"agree": 0, "disagree": 0, "too_close_to_tell": 2}, "on_each_pair's_order": {"agree": 0, "disagree": 0, "too_close_to_tell": 1}, "mean_difference": 0.02, "mean_absolute_difference_as_percent_of_the_mean_size": null, "mean_absolute_difference_in_changes_between_members_as_percent_of_their_mean_size": null}}}]}